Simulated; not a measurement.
{"formula": "CoSbS", "space_group": "P2_13", "property": "large polarons", "method": {"name": "r²SCAN, by Fröhlich's model and Feynman's solution of it, from the band masses, the Born charges and the vibrations at Γ", "program": "dft", "known_error": "In our tests on six simple semiconductors and halides, the electrons' coupling lay within 20% of the value that follows from measurements in five (listed by Devreese, arXiv:cond-mat/0004497) and was half of it in CuCl (whose measured phonon we took from memory), and holes, edges of d or f bands and compounds of Pb, Bi or Po weren't tested."}, "notes": ["Spin–orbit coupling is left out. Where an edge is made of the levels of Sb, other than s levels, it can change that carrier's mass severalfold, and the other values change with the mass.", "Masses are in electron masses, at the polar phonons' energy from each band edge, and α is the Fröhlich coupling. The model leaves out short-range forces, which can trap a carrier whatever its α.", "Here k is in the reciprocal vectors of the cell that is given.", "The remaining notes are on the crystal's structure and ground state.", "A real form can lie above another if it is made at high pressure or temperature. DFT can also misrank two forms, as r²SCAN puts rutile above anatase, and hcp Co above bcc."], "caution": "Some of these results are doubtful; see the notes after them.", "values": {"electron_frohlich_coupling": 0.434, "electron_polaron_binding_meV": 14, "electron_polaron_mass_m_e": 3.4, "hole_frohlich_coupling": 0.168, "hole_polaron_binding_meV": 5.4, "hole_polaron_mass_m_e": 0.57, "mean_longitudinal_polar_phonon_meV": 32}, "structure": {"cell": {"a": 5.832}, "sites": [["Co", "4a", 0.017, 0.017, 0.017], ["Sb", "4a", 0.3734, 0.3734, 0.3734], ["S", "4a", 0.6216, 0.6216, 0.6216]], "relaxed_in": "r²SCAN", "starting_structure": "a calculated one from the Materials Project"}, "ground_state": {"method": "r²SCAN", "program": "dft", "energy_above_hull_meV_per_atom": 21, "magnetic_order": "none"}, "notes_on_the_results": {"notes": ["ε∞ is 20.70 and ε₀ is 26.7, and 1/ε∞ − 1/ε₀, as a mean over directions, is 0.0108. The longitudinal polar modes that screen most lie between 30 and 40 meV.", "Electrons, at a point near k = (0.11, 0, 0): the conductivity mass is 3.2, and α uses ⟨√m⟩² = 3.7. Summed over the polar modes, α is 0.43, and with a mean phonon of 32 meV the length √(ħ/2mω) is 5.6 Å. The polaron is bound by 14.0 meV, and its mass is 3.4. So heavy a carrier, with so short a length, may really be a small polaron, which this model doesn't describe.", "Holes, at a point near k = (0.33, 0, 0.31): the conductivity mass is 0.56, and α uses ⟨√m⟩² = 0.56. Summed over the polar modes, α is 0.17, and with a mean phonon of 32 meV the length √(ħ/2mω) is 14.5 Å. The polaron is bound by 5.4 meV, and its mass is 0.57.", "Each band within 0.12 eV of an edge is calculated out to 0.4 Å⁻¹ from it, and interpolated smoothly between the calculated directions. The conductivity mass is from the carriers' mean squared speed in those bands, by Boltzmann's weights. Their kT is set to two fifths of the phonons' energy, so that a parabolic band's current would be carried at that energy.", "For the coupling and the range of masses, a band is taken as a parabola in each direction, which understates α and the polaron's mass where it flattens further out. Where it doesn't reach the phonons' energy, the parabola is fitted where it comes nearest to that, and is rough. In the coupling, a split-off band counts by its Boltzmann factor at 300 K, or is left out if it's over 0.04 eV away and flat in some direction. A polaron's mass is the conductivity mass times the factor that Feynman's whole solution gives for the ellipsoid that best fits its band.", "With so narrow a calculated gap, ε∞ and a light band's mass can be far off, and the polarons' values with them.", "The remaining notes are on the crystal's structure and ground state.", "The crystal lies 21 meV per atom above another structure of this formula, a measured one (COD 9004094) in space group Pbca.", "Without spin–orbit coupling, a narrow gap in r²SCAN of a compound of Sb, Te, Hg or Tl can be too wide as well as too narrow."]}, "run_times": {"this_property": ["r²SCAN DFPT Γ-point phonons, permittivity and Born charges with their ground state (12 atoms, 108 k-points, further k-points of its own for the field's response): 40 s on 16 vCPUs (AMD EPYC).", "r²SCAN single point with band energies, 2 runs (12 atoms, 108 k-points): 12 s (bands at 99 k-points) and 16 s (bands at 197 k-points) on 16 vCPUs (AMD EPYC).", "r²SCAN single point with band energies, 3 runs (12 atoms, 108 k-points): from 7 s (bands at 1 k-point) to 11 s (bands at 11 k-points) on 4 vCPUs, summing to 25 s.", "Together these used 20 vCPU-minutes."]}}